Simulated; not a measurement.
{"formula": "Ba2Cu2S3", "space_group": "C2/m", "property": "refractive index and optical absorption", "method": {"name": "r²SCAN+rVV10 by independent particles, moved to HSE06's gap, without excitons, local fields, phonons or spin–orbit coupling", "program": "dft", "known_error": "In our tests on 54 crystals with direct gaps over 1.2 eV, it missed the refractive index measured below the gap by 3% on average, while Abbe numbers were about a quarter too high, and absorption near the edge was often only half the measured."}, "notes": ["The onsets share the error of HSE06's gap. In our tests on 80 compounds of Cu or Ag, HSE06 missed the measured gap by 0.35 eV on average, and was usually too narrow.", "The remaining notes are on the crystal's structure and ground state.", "r²SCAN+rVV10 puts Cu's and Ag's filled d levels too high, so such a compound's gap is typically 0.6 to 1.1 eV too narrow, and can close."], "caution": "Some of these results are doubtful; see the notes after them.", "structure": {"cell": {"a": 13.72, "b": 4.12, "c": 6.376, "beta": 99.47}, "sites": [["Ba", "4i", 0.3552, 0, 0.7706], ["Cu", "4i", 0.1124, 0, 0.7707], ["S", "2a", 0, 0, 0], ["S", "4i", 0.3255, 0, 0.2758]], "relaxed_in": "r²SCAN+rVV10", "starting_structure": "a calculated one from the Alexandria database"}, "values": {"refractive_index_at_long_wavelengths": 2.4, "electronic_permittivity": 5.76, "refractive_index_at_589_nm": 2.73, "refractive_index_at_589_nm_by_polarisation": {"at 27° from c": 2.44, "at 17° from a": 2.83, "along b": 2.9}, "birefringence_at_long_wavelengths": 0.235, "birefringence_at_589_nm": 0.46, "abbe_number": null, "onset_of_direct_absorption_at_1_per_μm_eV": 2.09, "onset_above_band_gap_eV": 0.58, "onset_of_direct_absorption_at_10_per_μm_eV": 2.67, "direct_absorption_at_589_nm_per_μm": 1.2, "efficiency_of_an_ideal_solar_cell_0.5_μm_thick_by_direct_absorption_percent": 14.3}, "ground_state": {"method": "r²SCAN+rVV10", "program": "dft", "energy_above_hull_meV_per_atom": 83, "magnetic_order": "none"}, "notes_on_the_results": {"notes": ["Every transition is moved up by 0.78 eV, which makes the least direct gap 1.98 eV, as in HSE06. The band gap in HSE06 is 1.51 eV, and without phonons nothing is absorbed between the two.", "The transition across r²SCAN+rVV10's least direct gap, at Γ, is weak: its Kane energy 2|p|²/m is 0.30 eV, as a mean over polarisations. The first transition at that point whose mean Kane energy is 1 eV or more lies 1.44 eV higher.", "Some polarisation reaches 1 per μm at 2.02 eV, and at 2.45 eV all of them do, a spread of 0.42 eV. The first polarisation lies at 3° from a and the last at 23° from c, 80° apart.", "Up to 9 eV, the mean ε₂, smoothed, has peaks of 6.0 at 4.4 eV and 5.7 at 8.0 eV.", "Light of 589 nm lies above the direct gap, so the index there is the real part of a complex one, which we haven't tested and which can change fast with the wavelength. The mean index rises by 0.1695 from 656 to 486 nm, for an Abbe number of 10.2, which doesn't count, since the crystal absorbs at or near those wavelengths.", "Sunlight (AM1.5G) offers 28.8 mA/cm² above the band gap of 1.51 eV, of which a film 500 nm thick on a mirror, with no reflection at its front, absorbs 13.1 by direct transitions. With only the radiative loss of a perfect absorber with that gap, a film's efficiency would be 14.3%. With so indirect a gap a real film also absorbs with a phonon's help, as silicon does, and could be far more efficient."]}, "run_times": {"this_property": ["HSE06 single point with band energies (7 atoms, 100 k-points, bands at 2 k-points): 25 s on 16 vCPUs (AMD EPYC).", "r²SCAN+rVV10 single point with independent-particle optics, 2 runs (7 atoms, 200 k-points): 24 s (1 k-point for the optics, 22 empty bands) and 4.2 min (43 empty bands) on 4 vCPUs (AMD EPYC).", "Together these used 25 vCPU-minutes."]}}